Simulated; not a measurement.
{"formula": "MgIr5Zn6", "space_group": "Immm", "property": "plasma frequency and Fermi velocity", "method": {"name": "r²SCAN", "program": "The DFT code and BoltzTraP2 26.3.1", "known_error": "In our tests on 28 metals, its plasma frequencies missed the measured ones by 13% in the median and were mostly too high, most of all in the magnets Fe and FeSn, at 1.7 and 2.6 times the measured."}, "notes": ["BoltzTraP2 interpolated the bands from 560 irreducible k-points. The sums over the Fermi surface are at 300 K, without spin–orbit coupling. The plasma frequency is Drude's, unscreened. All electrons are taken to have one mean free path λ, which isn't calculated. Correlations that make electrons heavier are left out."], "structure": {"cell": {"a": 4.257, "b": 6.078, "c": 12.797}, "sites": [["Mg", "2a", 0, 0, 0], ["Ir", "2d", 0.5, 0, 0.5], ["Ir", "4i", 0, 0, 0.3355], ["Ir", "4j", 0.5, 0, 0.1568], ["Zn", "4h", 0, 0.2364, 0.5], ["Zn", "8l", 0, 0.2566, 0.1732]], "relaxed_in": "r²SCAN", "starting_structure": "a calculated one from the Alexandria database"}, "values": {"plasma_frequency_eV": 4.57, "rms_fermi_velocity_1e5_m_per_s": 6.28, "resistivity_times_mean_free_path_1e-16_ohm_m2": 16.0, "lowest_plasma_frequency_eV": 4.0, "highest_plasma_frequency_eV": 5.4, "resistivity_times_mean_free_path_along_best_axis_1e-16_ohm_m2": 12.5, "resistivity_times_mean_free_path_along_worst_axis_1e-16_ohm_m2": 18.9}, "ground_state": {"method": "r²SCAN", "program": "dft", "energy_above_hull_meV_per_atom": 49, "magnetic_order": "none"}, "notes_on_the_results": {"notes": ["The plasma frequency is 5.40 eV along a, 4.18 along c and 4.00 along b, with a root mean square of 4.57. On their own k-mesh, these sums have 0.28 states per eV and atom at the Fermi level.", "The resistivity times λ is 12.5 × 10⁻¹⁶ Ω m² along a, 18.2 along c and 18.9 along b, with a harmonic mean of 16.0."]}, "run_times": {"this_property": ["r²SCAN single point with band energies, 5 runs (12 atoms, 243 k-points): from 16 s (bands at 93 k-points) to 27 s (bands at 320 k-points) on 16 vCPUs (Intel Xeon), summing to 1.8 min.", "BoltzTraP2, band interpolation and Boltzmann transport, 3 runs (12 atoms, 7 bands): from 7 s (93 irreducible k-points) to 8 s (560 irreducible k-points) on 4 vCPUs (AMD EPYC), summing to 23 s.", "Together these used 31 vCPU-minutes."]}}